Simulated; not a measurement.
{"material": "NbNi₃ on GaSb(110)", "family": "metallic compounds on III–V and II–VI semiconductors", "design": {"semiconductor": "GaSb", "face": "(110)", "contact": "NbNi3"}, "name": "NbNi₃ on GaSb(110)", "semiconductor": "GaSb", "semiconductor_face": "(110)", "contact": "NbNi3", "contact_structure": "relaxed from COD 1522733", "contact_space_group": "Pmmn", "spin": "none, so any magnetic order is left out", "terminating_element": null, "segregated_element": null, "method": "Periodic cells of alternating semiconductor and contact, each with two interfaces and its own orientation of the contact, which takes the strain. The learned potential PET-MAD chose each cell's endings and arrangement. Our DFT code then relaxed all but the semiconductor's middle in r²SCAN (PAW, 480 eV). A barrier joins r²SCAN's Fermi level to the bulk's HSE06 band edges through the electrostatic potential in that middle, with spin–orbit coupling in the valence edge. It and the interface energy are means of the cell's two interfaces. The interface energy is against the bulk semiconductor and the strained contact, whose strain energy is the learned potential's, at the chemical potentials given, which are in the middle of any range that is left free, and against the pure element for any added atoms. That with no reservoir has each cell at the potentials that favour it least, of those that the two crystals allow. A relaxation has settled once its forces are under 0.12 eV/Å and the next step promises under 0.03 eV, or once they are under 0.35 eV/Å and two steps have gained under 0.03 eV.", "check_against_measurements": {"summary": "This method failed its comparison with measurements on such contacts. Against 47 published barriers of cleanly laid contacts on III–V crystals, nearly all pure metals and two on an antimony-covered face, it was 0.30 eV off (root mean square), and 0.19 eV too low on average. The difference between two contacts on one crystal was 0.22 eV off, which is worse than the 0.17 eV of predicting none, though the difference between two semiconductors under one metal did beat that. These compounds, the ordered alloys and interface energies are unchecked. So these values are this method's, and aren't known to be a real contact's.", "properties": {}}, "notes": ["every interface is clean and at 0 K; the search lets the outer 3 to 4 Å of each crystal mix, which for a reactive metal can take up most or all of the contact, as that may be only 11 Å thick", "the search is short and can miss the lowest arrangement, and the barriers have no image lowering or band bending", "the k-mesh is shifted to leave out the zone's centre, so states at a band's very edge aren't sampled; a negative barrier means that the Fermi level lies in the band, and its size is rough", "VASP supplied the band edges' small steps from the k-mesh to the true extrema, and the spin–orbit shift"], "caution": "Some of these results are doubtful; see the notes after them.", "electron_barrier_eV": 0.26, "hole_barrier_eV": 0.28, "hse06_band_gap_eV": 0.54, "interface_energy_J_per_m2": 0.64, "interface_energy_with_no_reservoir_J_per_m2": 0.78, "values_are": "means over the cells", "cells_without_a_result": 0, "barrier_standard_error_eV": 0.1, "barrier_standard_error_is": "from the 0.14 eV by which such a contact's cells usually scatter", "chemical_potentials_against_the_elements_eV": {"Ga": -0.23, "Sb": -0.23, "Nb": -0.56, "Ni": -0.19}, "cells": [{"contact_face": "(010)", "contact_strains_percent": [-3.0, -3.9], "area_angstrom2": 106.4, "formula": "Ga50Nb30Ni101Sb49", "electron_barrier_eV": 0.29, "hole_barrier_eV": 0.25, "interface_energy_J_per_m2": 0.87, "rough_electron_barriers_at_the_semiconductors_upper_and_lower_faces_from_the_field_in_its_middle_eV": [0.36, 0.22], "k_mesh": [4, 2, 1], "largest_force_eV_per_angstrom": 0.065, "relaxation_settled": true, "thickest_mixed_layer_angstrom": 0.0, "contact_atoms": 131, "contact_atoms_over_3.6_angstrom_from_the_semiconductors": 84, "structure_from_the_learned_potential": {"lattice_angstrom": [[8.672, 0.0, 0.0], [0.0, 12.264, 0.0], [3.249, -2.712, 40.314]], "species": ["Ni", "Ni", "Ni", "Ni", "Ni", "Ni", "Ni", "Ni", "Ni", "Ni", "Ni", "Ni", "Nb", "Nb", "Nb", "Nb", "Nb", "Nb", "Ni", "Ni", "Ni", "Ni", "Ni", "Ni", "Ni", "Ni", "Ni", "Ni", "Ni", "Ni", "Ni", "Ni", "Ni", "Ni", "Ni", "Ni", "Ga", "Ga", "Ga", "Ga", "Ga", "Sb", "Sb", "Sb", "Sb", "Sb", "Sb", "Ga", "Sb", "Ga", "Ga", "Sb", "Ga", "Sb", "Ga", "Ga", "Sb", "Sb", "Ga", "Sb", "Ga", "Sb", "Sb", "Sb", "Sb", "Ga", "Ga", "Ga", "Ga", "Sb", "Sb", "Sb", "Sb", "Ga", "Ga", "Ga", "Ga", "Sb", "Sb", "Sb", "Sb", "Ga", "Ga", "Ga", "Ga", "Sb", "Sb", "Sb", "Sb", "Ga", "Ga", "Ga", "Ga", "Sb", "Sb", "Sb", "Sb", "Ga", "Ga", "Ga", "Ga", "Sb", "Sb", "Sb", "Sb", "Ga", "Ga", "Ga", "Ga", "Sb", "Sb", "Ga", "Ga", "Ga", "Ga", "Sb", "Sb", "Ga", "Ga", "Sb", "Sb", "Sb", "Ga", "Ga", "Sb", "Sb", "Sb", "Sb", "Ga", "Ga", "Ga", "Sb", "Ga", "Sb", "Ga", "Ni", "Ni", "Ni", "Ni", "Ni", "Ni", "Ni", "Ni", "Ni", "Ni", "Ni", "Nb", "Nb", "Ni", "Ni", "Ni", "Ni", "Ni", "Nb", "Nb", "Ni", "Nb", "Nb", "Ni", "Ni", "Ni", "Ni", "Ni", "Ni", "Ni", "Ni", "Ni", "Ni", "Ni", "Ni", "Ni", "Ni", "Ni", "Ni", "Ni", "Ni", "Nb", "Nb", "Nb", "Nb", "Nb", "Nb", "Ni", "Ni", "Ni", "Ni", "Ni", "Ni", "Ni", "Ni", "Ni", "Ni", "Ni", "Ni", "Ni", "Ni", "Ni", "Ni", "Ni", "Ni", "Nb", "Nb", "Nb", "Nb", "Nb", "Nb", "Ni", "Ni", "Ni", "Ni", "Ni", "Ni", "Ni", "Ni", "Ni", "Ni", "Ni", "Ni", "Ni", "Ni", "Ni", "Ni", "Ni", "Ni", "Nb", "Nb", "Nb", "Nb", "Nb", "Nb"], "cartesian_positions_angstrom": [[1.289, 9.752, -16.222], [1.223, 1.588, -16.193], [1.295, 5.652, -16.204], [5.616, 9.762, -16.187], [6.999, 3.635, -16.174], [5.548, 1.587, -16.172], [5.621, 5.673, -16.18], [2.665, 3.622, -16.166], [2.759, 7.704, -16.167], [2.678, 11.792, -16.161], [7.002, 11.803, -16.151], [7.077, 7.72, -16.14], [0.498, 11.79, -14.937], [0.608, 7.7, -14.924], [4.822, 11.793, -14.9], [4.799, 3.634, -14.861], [4.947, 7.731, -14.864], [0.472, 3.623, -14.858], [7.58, 1.59, -14.858], [7.708, 5.667, -14.854], [3.341, 9.755, -14.859], [3.376, 5.665, -14.85], [3.229, 1.557, -14.83], [7.663, 9.786, -14.798], [6.918, 3.596, -13.655], [2.596, 3.575, -13.628], [1.232, 9.722, -13.611], [7.208, 7.728, -13.545], [7.014, 11.883, -13.535], [2.787, 7.662, -13.547], [5.583, 9.784, -13.526], [1.302, 5.693, -13.513], [5.642, 5.733, -13.493], [0.984, 1.524, -13.456], [5.333, 1.568, -13.454], [2.638, 11.825, -13.458], [7.847, 5.38, -12.413], [3.504, 5.421, -12.405], [3.287, 9.736, -12.374], [0.45, 11.529, -12.209], [5.099, 11.745, -12.077], [7.445, 1.768, -12.048], [3.07, 1.704, -12.036], [0.776, 7.803, -11.931], [5.386, 7.795, -11.829], [4.36, 4.634, -9.88], [0.035, 4.646, -9.877], [2.116, 9.194, -9.821], [8.625, 10.723, -9.729], [2.243, 3.081, -9.731], [6.582, 3.1, -9.722], [4.353, 10.827, -9.665], [6.418, 9.188, -9.654], [2.217, 7.668, -7.631], [4.356, 6.099, -7.628], [0.056, 6.119, -7.627], [6.484, 1.546, -7.589], [2.112, 1.542, -7.589], [8.632, 12.268, -7.581], [6.534, 7.61, -7.558], [4.298, 0.083, -7.511], [0.0, 10.731, -5.42], [0.0, 4.599, -5.42], [4.336, 10.731, -5.42], [4.336, 4.599, -5.42], [2.168, 3.066, -5.42], [2.168, 9.198, -5.42], [6.504, 3.066, -5.42], [6.504, 9.198, -5.42], [2.168, 1.533, -3.252], [2.168, 7.665, -3.252], [6.504, 1.533, -3.252], [6.504, 7.665, -3.252], [4.336, 6.132, -3.252], [4.336, 0.0, -3.252], [0.0, 6.132, -3.252], [0.0, 0.0, -3.252], [4.336, 4.599, -1.084], [4.336, 10.731, -1.084], [0.0, 4.599, -1.084], [0.0, 10.731, -1.084], [6.504, 9.198, -1.084], [6.504, 3.066, -1.084], [2.168, 9.198, -1.084], [2.168, 3.066, -1.084], [6.504, 7.665, 1.084], [6.504, 1.533, 1.084], [2.168, 7.665, 1.084], [2.168, 1.533, 1.084], [0.0, 0.0, 1.084], [0.0, 6.132, 1.084], [4.336, 0.0, 1.084], [4.336, 6.132, 1.084], [0.0, 10.731, 3.252], [0.0, 4.599, 3.252], [4.336, 10.731, 3.252], [4.336, 4.599, 3.252], [2.168, 3.066, 3.252], [2.168, 9.198, 3.252], [6.504, 3.066, 3.252], [6.504, 9.198, 3.252], [2.168, 1.533, 5.42], [2.168, 7.665, 5.42], [6.504, 1.533, 5.42], [6.504, 7.665, 5.42], [4.336, 6.132, 5.42], [4.336, 0.0, 5.42], [0.0, 6.132, 5.42], [0.0, 0.0, 5.42], [4.294, 4.495, 7.444], [0.048, 4.508, 7.48], [6.507, 3.129, 7.491], [6.492, 9.238, 7.619], [2.187, 2.963, 7.625], [2.145, 9.253, 7.633], [4.34, 10.778, 7.682], [8.649, 10.806, 7.715], [4.214, 6.053, 9.486], [8.617, 6.11, 9.509], [6.391, 7.499, 9.677], [6.563, 1.79, 9.713], [2.112, 7.598, 9.762], [4.54, 0.095, 9.852], [0.024, 0.157, 9.89], [2.287, 1.58, 9.877], [8.4, 4.939, 11.936], [3.983, 4.945, 11.961], [8.259, 9.375, 12.037], [6.464, 2.847, 12.232], [8.207, 0.566, 12.3], [6.457, 7.182, 12.38], [5.276, 11.246, 12.392], [2.299, 2.644, 12.41], [2.372, 11.113, 12.435], [2.342, 7.371, 12.474], [6.053, 4.998, 13.46], [0.077, 2.851, 13.484], [1.706, 4.989, 13.5], [0.101, 7.086, 13.512], [4.466, 2.937, 13.592], [5.96, 9.141, 13.606], [4.445, 7.047, 13.628], [6.048, 0.98, 13.644], [1.536, 0.849, 13.755], [1.532, 9.129, 13.778], [0.096, 11.11, 13.864], [3.815, 0.783, 14.844], [3.796, 9.198, 14.865], [2.264, 2.909, 14.887], [6.586, 2.99, 14.89], [6.571, 7.037, 14.893], [6.479, 11.157, 14.927], [2.259, 7.066, 14.914], [8.177, 4.998, 14.911], [3.826, 4.991, 14.95], [2.21, 11.133, 15.064], [8.046, 9.067, 15.057], [8.086, 0.929, 15.085], [1.644, 4.993, 16.167], [5.976, 5.004, 16.182], [4.504, 2.913, 16.206], [5.898, 9.108, 16.237], [5.91, 0.909, 16.248], [4.497, 7.082, 16.22], [0.189, 7.027, 16.251], [1.615, 9.075, 16.279], [1.635, 0.922, 16.284], [0.204, 2.976, 16.264], [0.172, 11.128, 16.372], [4.492, 11.135, 16.367], [3.853, 9.08, 17.565], [8.199, 9.078, 17.603], [3.861, 0.92, 17.565], [8.208, 0.924, 17.61], [3.914, 4.999, 17.534], [8.233, 5.004, 17.543], [6.689, 11.135, 17.58], [2.359, 11.131, 17.633], [6.703, 2.969, 17.526], [2.387, 2.969, 17.54], [6.698, 7.04, 17.528], [2.377, 7.028, 17.542], [4.514, 11.134, 18.906], [0.165, 11.133, 18.917], [4.533, 2.957, 18.848], [0.19, 2.968, 18.858], [4.529, 7.043, 18.849], [0.186, 7.035, 18.856], [5.933, 9.082, 18.902], [1.595, 9.072, 18.917], [5.936, 0.921, 18.906], [1.599, 0.928, 18.92], [5.96, 5.001, 18.884], [1.619, 4.999, 18.89], [6.582, 11.133, 20.212], [2.243, 11.133, 20.224], [6.599, 2.964, 20.185], [2.264, 2.966, 20.19], [6.597, 7.038, 20.183], [2.263, 7.034, 20.19], [3.743, 9.082, 20.193], [8.077, 9.08, 20.211], [3.744, 0.919, 20.199], [8.077, 0.922, 20.217], [3.772, 4.998, 20.179], [8.108, 5.0, 20.192], [5.93, 9.085, 21.493], [1.597, 9.082, 21.499], [5.927, 0.915, 21.495], [1.594, 0.92, 21.5], [5.961, 4.998, 21.482], [1.627, 5.003, 21.489], [4.5, 11.135, 21.533], [0.164, 11.134, 21.538], [4.531, 2.957, 21.519], [0.198, 2.962, 21.527], [4.528, 7.04, 21.515], [0.199, 7.04, 21.525], [3.86, 9.092, 22.808], [8.198, 9.092, 22.823], [3.85, 0.912, 22.83], [8.189, 0.913, 22.836], [3.907, 4.998, 22.81], [8.247, 5.002, 22.83], [6.671, 11.133, 22.85], [2.332, 11.135, 22.853], [6.727, 2.956, 22.826], [2.385, 2.965, 22.834], [6.724, 7.04, 22.82], [2.38, 7.044, 22.849]]}, "structure_relaxed_in_r2scan": {"lattice_angstrom": [[8.672, 0.0, 0.0], [0.0, 12.264, 0.0], [3.241, -2.724, 40.336]], "species": ["Ni", "Ni", "Ni", "Ni", "Ni", "Ni", "Ni", "Ni", "Ni", "Ni", "Ni", "Ni", "Nb", "Nb", "Nb", "Nb", "Nb", "Nb", "Ni", "Ni", "Ni", "Ni", "Ni", "Ni", "Ni", "Ni", "Ni", "Ni", "Ni", "Ni", "Ni", "Ni", "Ni", "Ni", "Ni", "Ni", "Ga", "Ga", "Ga", "Ga", "Ga", "Sb", "Sb", "Sb", "Sb", "Sb", "Sb", "Ga", "Sb", "Ga", "Ga", "Sb", "Ga", "Sb", "Ga", "Ga", "Sb", "Sb", "Ga", "Sb", "Ga", "Sb", "Sb", "Sb", "Sb", "Ga", "Ga", "Ga", "Ga", "Sb", "Sb", "Sb", "Sb", "Ga", "Ga", "Ga", "Ga", "Sb", "Sb", "Sb", "Sb", "Ga", "Ga", "Ga", "Ga", "Sb", "Sb", "Sb", "Sb", "Ga", "Ga", "Ga", "Ga", "Sb", "Sb", "Sb", "Sb", "Ga", "Ga", "Ga", "Ga", "Sb", "Sb", "Sb", "Sb", "Ga", "Ga", "Ga", "Ga", "Sb", "Sb", "Ga", "Ga", "Ga", "Ga", "Sb", "Sb", "Ga", "Ga", "Sb", "Sb", "Sb", "Ga", "Ga", "Sb", "Sb", "Sb", "Sb", "Ga", "Ga", "Ga", "Sb", "Ga", "Sb", "Ga", "Ni", "Ni", "Ni", "Ni", "Ni", "Ni", "Ni", "Ni", "Ni", "Ni", "Ni", "Nb", "Nb", "Ni", "Ni", "Ni", "Ni", "Ni", "Nb", "Nb", "Ni", "Nb", "Nb", "Ni", "Ni", "Ni", "Ni", "Ni", "Ni", "Ni", "Ni", "Ni", "Ni", "Ni", "Ni", "Ni", "Ni", "Ni", "Ni", "Ni", "Ni", "Nb", "Nb", "Nb", "Nb", "Nb", "Nb", "Ni", "Ni", "Ni", "Ni", "Ni", "Ni", "Ni", "Ni", "Ni", "Ni", "Ni", "Ni", "Ni", "Ni", "Ni", "Ni", "Ni", "Ni", "Nb", "Nb", "Nb", "Nb", "Nb", "Nb", "Ni", "Ni", "Ni", "Ni", "Ni", "Ni", "Ni", "Ni", "Ni", "Ni", "Ni", "Ni", "Ni", "Ni", "Ni", "Ni", "Ni", "Ni", "Nb", "Nb", "Nb", "Nb", "Nb", "Nb"], "cartesian_positions_angstrom": [[1.291, 9.757, -16.238], [1.218, 1.591, -16.24], [1.309, 5.666, -16.221], [5.621, 9.77, -16.209], [7.01, 3.65, -16.218], [5.549, 1.59, -16.218], [5.636, 5.693, -16.205], [2.674, 3.628, -16.218], [2.782, 7.712, -16.184], [2.681, 11.806, -16.205], [7.009, 11.812, -16.19], [7.109, 7.739, -16.164], [0.512, 11.821, -14.941], [0.64, 7.698, -14.912], [4.841, 11.836, -14.904], [4.813, 3.634, -14.896], [4.991, 7.727, -14.879], [0.493, 3.624, -14.877], [7.532, 1.596, -14.88], [7.715, 5.684, -14.866], [3.341, 9.782, -14.906], [3.385, 5.668, -14.866], [3.174, 1.553, -14.851], [7.661, 9.802, -14.796], [6.934, 3.597, -13.675], [2.622, 3.557, -13.645], [1.25, 9.733, -13.6], [7.258, 7.731, -13.495], [7.023, 11.928, -13.504], [2.852, 7.671, -13.516], [5.61, 9.785, -13.525], [1.331, 5.695, -13.497], [5.659, 5.74, -13.486], [0.917, 1.529, -13.38], [5.266, 1.59, -13.372], [2.647, 11.856, -13.448], [7.871, 5.363, -12.426], [3.53, 5.38, -12.42], [3.349, 9.773, -12.487], [0.436, 11.524, -12.216], [5.085, 11.743, -12.074], [7.4, 1.811, -12.037], [3.026, 1.712, -12.023], [0.841, 7.79, -11.925], [5.362, 7.794, -11.836], [4.337, 4.65, -9.88], [0.014, 4.653, -9.875], [2.079, 9.151, -9.769], [8.628, 10.742, -9.737], [2.224, 3.082, -9.736], [6.554, 3.102, -9.724], [4.338, 10.8, -9.681], [6.428, 9.168, -9.667], [2.215, 7.645, -7.592], [4.362, 6.089, -7.624], [0.047, 6.102, -7.622], [6.46, 1.545, -7.588], [2.093, 1.544, -7.587], [8.61, 12.272, -7.575], [6.536, 7.608, -7.554], [4.271, 0.07, -7.515], [0.0, 10.731, -5.42], [0.0, 4.599, -5.42], [4.336, 10.731, -5.42], [4.336, 4.599, -5.42], [2.168, 3.066, -5.42], [2.168, 9.198, -5.42], [6.504, 3.066, -5.42], [6.504, 9.198, -5.42], [2.168, 1.533, -3.252], [2.168, 7.665, -3.252], [6.504, 1.533, -3.252], [6.504, 7.665, -3.252], [4.336, 6.132, -3.252], [4.336, 0.0, -3.252], [0.0, 6.132, -3.252], [0.0, 0.0, -3.252], [4.336, 4.599, -1.084], [4.336, 10.731, -1.084], [0.0, 4.599, -1.084], [0.0, 10.731, -1.084], [6.504, 9.198, -1.084], [6.504, 3.066, -1.084], [2.168, 9.198, -1.084], [2.168, 3.066, -1.084], [6.504, 7.665, 1.084], [6.504, 1.533, 1.084], [2.168, 7.665, 1.084], [2.168, 1.533, 1.084], [0.0, 0.0, 1.084], [0.0, 6.132, 1.084], [4.336, 0.0, 1.084], [4.336, 6.132, 1.084], [0.0, 10.731, 3.252], [0.0, 4.599, 3.252], [4.336, 10.731, 3.252], [4.336, 4.599, 3.252], [2.168, 3.066, 3.252], [2.168, 9.198, 3.252], [6.504, 3.066, 3.252], [6.504, 9.198, 3.252], [2.168, 1.533, 5.42], [2.168, 7.665, 5.42], [6.504, 1.533, 5.42], [6.504, 7.665, 5.42], [4.336, 6.132, 5.42], [4.336, 0.0, 5.42], [0.0, 6.132, 5.42], [0.0, 0.0, 5.42], [4.281, 4.5, 7.422], [0.049, 4.499, 7.468], [6.49, 3.142, 7.468], [6.494, 9.249, 7.619], [2.184, 2.958, 7.611], [2.138, 9.264, 7.63], [4.335, 10.782, 7.674], [8.648, 10.833, 7.731], [4.211, 6.049, 9.464], [8.629, 6.106, 9.486], [6.398, 7.482, 9.653], [6.519, 1.833, 9.699], [2.119, 7.599, 9.756], [4.519, 0.084, 9.859], [-0.016, 0.228, 9.877], [2.282, 1.618, 9.878], [8.379, 4.961, 11.935], [3.987, 4.96, 11.955], [8.259, 9.343, 12.089], [6.466, 2.811, 12.223], [8.24, 0.548, 12.307], [6.435, 7.199, 12.353], [5.278, 11.233, 12.408], [2.276, 2.658, 12.397], [2.404, 11.109, 12.455], [2.335, 7.372, 12.465], [6.097, 4.984, 13.405], [0.053, 2.842, 13.443], [1.744, 4.995, 13.438], [0.102, 7.074, 13.495], [4.461, 2.932, 13.543], [5.993, 9.137, 13.631], [4.446, 7.028, 13.599], [6.056, 0.971, 13.651], [1.566, 0.865, 13.744], [1.55, 9.117, 13.778], [0.122, 11.111, 13.864], [3.826, 0.799, 14.847], [3.803, 9.179, 14.866], [2.232, 2.928, 14.888], [6.564, 2.993, 14.891], [6.554, 7.024, 14.889], [6.485, 11.163, 14.956], [2.244, 7.044, 14.922], [8.212, 4.981, 14.907], [3.845, 4.981, 14.93], [2.194, 11.134, 15.084], [8.052, 9.071, 15.069], [8.091, 0.927, 15.087], [1.659, 4.989, 16.203], [5.979, 5.0, 16.198], [4.5, 2.921, 16.223], [5.896, 9.108, 16.266], [5.912, 0.909, 16.294], [4.494, 7.069, 16.24], [0.186, 7.014, 16.263], [1.613, 9.075, 16.307], [1.633, 0.911, 16.311], [0.204, 2.978, 16.291], [0.156, 11.125, 16.394], [4.473, 11.133, 16.356], [3.854, 9.079, 17.582], [8.193, 9.073, 17.62], [3.858, 0.915, 17.585], [8.205, 0.924, 17.626], [3.926, 4.997, 17.542], [8.247, 5.0, 17.555], [6.682, 11.133, 17.589], [2.355, 11.127, 17.642], [6.707, 2.968, 17.526], [2.39, 2.962, 17.549], [6.701, 7.034, 17.523], [2.378, 7.026, 17.553], [4.508, 11.131, 18.922], [0.156, 11.132, 18.931], [4.528, 2.957, 18.862], [0.189, 2.966, 18.874], [4.522, 7.039, 18.864], [0.182, 7.03, 18.867], [5.931, 9.075, 18.903], [1.593, 9.066, 18.922], [5.934, 0.923, 18.911], [1.6, 0.928, 18.929], [5.974, 5.0, 18.882], [1.636, 4.996, 18.886], [6.576, 11.13, 20.218], [2.241, 11.129, 20.229], [6.595, 2.966, 20.19], [2.263, 2.968, 20.198], [6.593, 7.031, 20.188], [2.26, 7.031, 20.197], [3.736, 9.077, 20.199], [8.069, 9.078, 20.219], [3.739, 0.919, 20.206], [8.068, 0.92, 20.224], [3.78, 4.997, 20.186], [8.117, 4.999, 20.194], [5.927, 9.08, 21.499], [1.596, 9.078, 21.506], [5.928, 0.915, 21.507], [1.594, 0.922, 21.508], [5.973, 4.995, 21.49], [1.642, 5.003, 21.499], [4.491, 11.131, 21.52], [0.157, 11.131, 21.527], [4.532, 2.957, 21.521], [0.198, 2.964, 21.525], [4.522, 7.037, 21.515], [0.196, 7.038, 21.524], [3.85, 9.085, 22.81], [8.189, 9.087, 22.823], [3.844, 0.911, 22.825], [8.183, 0.909, 22.828], [3.923, 4.998, 22.821], [8.265, 5.003, 22.832], [6.664, 11.13, 22.85], [2.323, 11.136, 22.856], [6.731, 2.957, 22.833], [2.392, 2.967, 22.839], [6.724, 7.035, 22.821], [2.381, 7.044, 22.855]]}}, {"contact_face": "(110)", "contact_strains_percent": [-3.9, -6.9], "area_angstrom2": 53.2, "formula": "Ga24Nb16Ni52Sb24", "electron_barrier_eV": 0.23, "hole_barrier_eV": 0.31, "interface_energy_J_per_m2": 0.4, "rough_electron_barriers_at_the_semiconductors_upper_and_lower_faces_from_the_field_in_its_middle_eV": [0.17, 0.29], "k_mesh": [4, 4, 1], "largest_force_eV_per_angstrom": 0.046, "relaxation_settled": true, "thickest_mixed_layer_angstrom": 0.0, "contact_atoms": 68, "contact_atoms_over_3.6_angstrom_from_the_semiconductors": 44, "structure_from_the_learned_potential": {"lattice_angstrom": [[4.336, 6.132, 0.0], [-4.336, 6.132, 0.0], [-2.165, -0.664, 40.457]], "species": ["Ni", "Ni", "Ni", "Ni", "Nb", "Nb", "Nb", "Nb", "Ni", "Ni", "Ni", "Ni", "Ni", "Ni", "Ni", "Ni", "Ga", "Ga", "Sb", "Sb", "Sb", "Sb", "Ga", "Ga", "Ga", "Ga", "Sb", "Sb", "Sb", "Sb", "Ga", "Ga", "Sb", "Sb", "Ga", "Ga", "Sb", "Sb", "Ga", "Ga", "Sb", "Sb", "Ga", "Ga", "Sb", "Sb", "Ga", "Ga", "Sb", "Sb", "Ga", "Ga", "Sb", "Sb", "Ga", "Ga", "Ga", "Ga", "Sb", "Sb", "Sb", "Sb", "Ga", "Ga", "Ni", "Ni", "Ni", "Ni", "Ni", "Ni", "Ni", "Ni", "Nb", "Nb", "Nb", "Nb", "Ni", "Ni", "Ni", "Ni", "Ni", "Ni", "Ni", "Ni", "Ni", "Ni", "Ni", "Ni", "Nb", "Nb", "Nb", "Nb", "Ni", "Ni", "Ni", "Ni", "Ni", "Ni", "Ni", "Ni", "Ni", "Ni", "Ni", "Ni", "Nb", "Nb", "Nb", "Nb", "Ni", "Ni", "Ni", "Ni", "Ni", "Ni", "Ni", "Ni"], "cartesian_positions_angstrom": [[-0.505, 2.433, -15.887], [-0.505, 8.565, -15.887], [-1.815, 5.49, -15.882], [2.521, 5.49, -15.882], [1.646, 7.64, -15.04], [-2.69, 7.64, -15.04], [0.371, 10.711, -15.034], [0.371, 4.578, -15.034], [-0.511, 6.774, -14.11], [3.825, 6.775, -14.109], [-1.795, 3.705, -14.076], [2.542, 3.705, -14.076], [0.32, 2.777, -13.252], [0.32, 8.909, -13.253], [-2.629, 5.831, -13.254], [1.707, 5.83, -13.254], [-0.426, 11.172, -12.396], [-0.427, 5.041, -12.396], [-1.9, 8.048, -12.131], [2.436, 8.048, -12.131], [0.029, 10.769, -9.784], [0.028, 4.637, -9.784], [-2.127, 9.243, -9.673], [-2.127, 3.111, -9.673], [4.328, 6.143, -7.585], [-0.008, 6.144, -7.585], [-2.176, 7.653, -7.579], [2.161, 7.653, -7.579], [0.0, 10.731, -5.42], [0.0, 4.599, -5.42], [-2.168, 9.198, -5.42], [-2.168, 3.066, -5.42], [-2.168, 7.665, -3.252], [2.168, 7.665, -3.252], [0.0, 0.0, -3.252], [0.0, 6.132, -3.252], [0.0, 10.731, -1.084], [0.0, 4.599, -1.084], [-2.168, 9.198, -1.084], [-2.168, 3.066, -1.084], [-2.168, 7.665, 1.084], [2.168, 7.665, 1.084], [-4.336, 6.132, 1.084], [0.0, 6.132, 1.084], [0.0, 10.731, 3.252], [0.0, 4.599, 3.252], [2.168, 3.066, 3.252], [-2.168, 3.066, 3.252], [-2.168, 7.665, 5.42], [2.168, 7.665, 5.42], [-4.336, 6.132, 5.42], [0.0, 6.132, 5.42], [-0.011, 4.582, 7.576], [-0.011, 10.714, 7.576], [2.157, 9.205, 7.588], [-2.179, 9.204, 7.588], [0.038, 6.188, 9.652], [-4.298, 6.188, 9.653], [2.189, 7.705, 9.788], [-2.147, 7.704, 9.788], [0.289, 5.152, 12.151], [0.289, 11.284, 12.151], [-2.577, 8.292, 12.391], [1.759, 8.291, 12.391], [-1.843, 4.367, 13.24], [2.493, 4.367, 13.24], [-0.47, 1.315, 13.282], [-0.47, 7.446, 13.282], [0.373, 9.553, 14.093], [0.373, 3.421, 14.094], [-2.692, 6.508, 14.096], [1.645, 6.508, 14.096], [-0.524, 5.636, 15.04], [3.812, 5.636, 15.04], [-1.801, 8.691, 15.052], [2.535, 8.691, 15.052], [-2.675, 4.71, 15.885], [1.661, 4.71, 15.886], [0.352, 7.778, 15.9], [0.352, 1.646, 15.9], [-1.89, 6.863, 16.755], [2.446, 6.863, 16.755], [-0.428, 9.937, 16.755], [-0.428, 3.805, 16.755], [-3.991, 5.958, 17.612], [0.345, 5.958, 17.612], [1.672, 9.025, 17.617], [1.672, 2.892, 17.617], [-1.811, 5.052, 18.496], [2.525, 5.052, 18.496], [-0.512, 1.985, 18.495], [-0.512, 8.117, 18.495], [0.344, 10.28, 19.374], [0.344, 4.148, 19.374], [-2.664, 7.214, 19.375], [1.672, 7.214, 19.375], [-1.893, 9.371, 20.228], [-1.893, 3.239, 20.228], [3.911, 6.304, 20.23], [-0.425, 6.304, 20.23], [0.345, 2.329, 21.091], [0.345, 8.461, 21.091], [-2.664, 5.395, 21.091], [1.672, 5.395, 21.091], [-1.811, 7.557, 21.966], [2.525, 7.557, 21.966], [-0.511, 4.49, 21.968], [-0.511, 10.622, 21.968], [0.344, 0.517, 22.853], [0.344, 6.649, 22.853], [1.673, 3.585, 22.85], [1.673, 9.717, 22.85], [2.448, 5.744, 23.703], [-1.888, 5.745, 23.703], [-0.426, 2.673, 23.701], [-0.426, 8.805, 23.701]]}, "structure_relaxed_in_r2scan": {"lattice_angstrom": [[4.336, 6.132, 0.0], [-4.336, 6.132, 0.0], [-2.192, -0.633, 40.499]], "species": ["Ni", "Ni", "Ni", "Ni", "Nb", "Nb", "Nb", "Nb", "Ni", "Ni", "Ni", "Ni", "Ni", "Ni", "Ni", "Ni", "Ga", "Ga", "Sb", "Sb", "Sb", "Sb", "Ga", "Ga", "Ga", "Ga", "Sb", "Sb", "Sb", "Sb", "Ga", "Ga", "Sb", "Sb", "Ga", "Ga", "Sb", "Sb", "Ga", "Ga", "Sb", "Sb", "Ga", "Ga", "Sb", "Sb", "Ga", "Ga", "Sb", "Sb", "Ga", "Ga", "Sb", "Sb", "Ga", "Ga", "Ga", "Ga", "Sb", "Sb", "Sb", "Sb", "Ga", "Ga", "Ni", "Ni", "Ni", "Ni", "Ni", "Ni", "Ni", "Ni", "Nb", "Nb", "Nb", "Nb", "Ni", "Ni", "Ni", "Ni", "Ni", "Ni", "Ni", "Ni", "Ni", "Ni", "Ni", "Ni", "Nb", "Nb", "Nb", "Nb", "Ni", "Ni", "Ni", "Ni", "Ni", "Ni", "Ni", "Ni", "Ni", "Ni", "Ni", "Ni", "Nb", "Nb", "Nb", "Nb", "Ni", "Ni", "Ni", "Ni", "Ni", "Ni", "Ni", "Ni"], "cartesian_positions_angstrom": [[-0.489, 2.406, -15.886], [-0.489, 8.538, -15.886], [-1.786, 5.46, -15.884], [2.55, 5.46, -15.884], [1.663, 7.605, -15.026], [-2.673, 7.605, -15.026], [0.403, 10.672, -15.008], [0.403, 4.54, -15.008], [-0.49, 6.751, -14.103], [3.846, 6.751, -14.103], [-1.784, 3.698, -14.029], [2.553, 3.698, -14.029], [0.319, 2.748, -13.228], [0.319, 8.88, -13.228], [-2.595, 5.861, -13.223], [1.741, 5.861, -13.223], [-0.414, 11.193, -12.388], [-0.414, 5.061, -12.388], [-1.871, 8.09, -12.126], [2.465, 8.09, -12.126], [-0.008, 10.778, -9.776], [-0.008, 4.646, -9.776], [-2.164, 9.247, -9.674], [-2.164, 3.114, -9.674], [4.314, 6.146, -7.582], [-0.022, 6.146, -7.581], [-2.192, 7.661, -7.569], [2.144, 7.661, -7.569], [0.0, 10.731, -5.42], [0.0, 4.599, -5.42], [-2.168, 9.198, -5.42], [-2.168, 3.066, -5.42], [-2.168, 7.665, -3.252], [2.168, 7.665, -3.252], [0.0, 0.0, -3.252], [0.0, 6.132, -3.252], [0.0, 10.731, -1.084], [0.0, 4.599, -1.084], [-2.168, 9.198, -1.084], [-2.168, 3.066, -1.084], [-2.168, 7.665, 1.084], [2.168, 7.665, 1.084], [-4.336, 6.132, 1.084], [0.0, 6.132, 1.084], [0.0, 10.731, 3.252], [0.0, 4.599, 3.252], [2.168, 3.066, 3.252], [-2.168, 3.066, 3.252], [-2.168, 7.665, 5.42], [2.168, 7.665, 5.42], [-4.336, 6.132, 5.42], [0.0, 6.132, 5.42], [-0.013, 4.558, 7.554], [-0.013, 10.69, 7.554], [2.155, 9.178, 7.597], [-2.181, 9.178, 7.597], [0.039, 6.142, 9.641], [-4.297, 6.142, 9.641], [2.191, 7.664, 9.792], [-2.145, 7.664, 9.792], [0.308, 5.134, 12.143], [0.308, 11.267, 12.143], [-2.598, 8.289, 12.37], [1.738, 8.289, 12.37], [-1.861, 4.388, 13.218], [2.475, 4.388, 13.218], [-0.468, 1.297, 13.212], [-0.468, 7.429, 13.212], [0.367, 9.548, 14.042], [0.367, 3.416, 14.042], [-2.696, 6.536, 14.056], [1.64, 6.536, 14.056], [-0.53, 5.676, 14.992], [3.806, 5.676, 14.992], [-1.782, 8.722, 15.02], [2.554, 8.722, 15.02], [-2.684, 4.733, 15.856], [1.652, 4.733, 15.856], [0.362, 7.805, 15.893], [0.362, 1.673, 15.893], [-1.894, 6.876, 16.743], [2.442, 6.876, 16.743], [-0.414, 9.959, 16.75], [-0.414, 3.827, 16.75], [-3.989, 5.976, 17.599], [0.347, 5.976, 17.599], [1.679, 9.048, 17.603], [1.679, 2.916, 17.603], [-1.8, 5.069, 18.496], [2.536, 5.069, 18.496], [-0.511, 2.002, 18.496], [-0.511, 8.134, 18.496], [0.348, 10.292, 19.39], [0.348, 4.16, 19.39], [-2.66, 7.224, 19.389], [1.676, 7.224, 19.389], [-1.9, 9.381, 20.242], [-1.9, 3.249, 20.242], [3.924, 6.315, 20.244], [-0.412, 6.315, 20.244], [0.348, 2.338, 21.092], [0.348, 8.47, 21.092], [-2.659, 5.408, 21.098], [1.677, 5.408, 21.098], [-1.801, 7.563, 21.993], [2.535, 7.563, 21.993], [-0.512, 4.496, 21.984], [-0.512, 10.628, 21.984], [0.345, 0.52, 22.886], [0.345, 6.652, 22.886], [1.675, 3.588, 22.884], [1.675, 9.72, 22.884], [2.442, 5.747, 23.737], [-1.894, 5.747, 23.737], [-0.416, 2.684, 23.737], [-0.416, 8.816, 23.737]]}}], "notes_on_the_results": {"notes": ["at electron barriers under 0.20 eV the Fermi level is inside r²SCAN's own conduction band, whose electrons may hold the barrier up", "the search could add or remove atoms at the chemical potentials given, as if from a reservoir, and the interface energy includes what that gained; had the two crystals been their only source, with pure elements left over, the same cells would give 0.78 J/m², or less if those elements reacted in turn", "the calculated gap is 0.2 to 0.4 eV narrower than the measured one"]}, "run_times": ["structure search with the learned potential PET-MAD, 3 runs (116 to 230 atoms): 759 to 1,709 s each on 16 vCPUs (AMD EPYC).", "r²SCAN relaxation in our DFT code (230 atoms): 867 s on 60 vCPUs (Intel Xeon).", "r²SCAN single point in our DFT code (230 atoms): 1,521 s on 60 vCPUs (AMD EPYC).", "r²SCAN relaxation in our DFT code (116 atoms): 108 s on 16 vCPUs (AMD EPYC).", "r²SCAN single point in our DFT code (116 atoms): 207 s on 16 vCPUs (Intel Xeon)."]}